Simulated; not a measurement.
{"formula": "LiCl", "space_group": "Fm-3m", "property": "sound speeds, the Debye temperature, and rough estimates of the thermal conductivity", "method": {"name": "Christoffel's equation for sound, starting from the crystal as relaxed in r²SCAN+rVV10", "program": "dft", "run_in": "r²SCAN+rVV10", "by_quantity": ["Debye temperature, longitudinal speed of sound, transverse speed of sound: r²SCAN+rVV10, from the elastic constants"], "in_general": "The elastic constants, from strained cells in the ground state's own method, give the speeds and the Debye temperature. Cahill's model gives the conductivity of a glass, and Slack's formula a rough one for the crystal, with no scattering calculated and the anharmonicity guessed from Poisson's ratio. In our test on 51 measured crystals, with r²SCAN's elastic constants, Slack's was typically off by a factor of 2.6, either way. The ground state's own program gives the stresses. Our own scripts fit the elastic constants to them, and apply the published formulas."}, "values": {"longitudinal_sound_speed_of_a_polycrystal_in_km/s": 5.76, "shear_sound_speed_of_a_polycrystal_in_km/s": 3.46, "Debye_mean_of_the_sound_speeds_in_km/s": 3.82, "highest_sound_speed_in_any_direction_in_km/s": 5.89, "lowest_sound_speed_in_any_direction_in_km/s": 3.23, "acoustic_impedance_of_a_polycrystal_in_MRayl": 12.4, "Debye_temperature_from_the_elastic_constants_in_K": 448, "least_lattice_thermal_conductivity_at_300_K_by_Cahill's_model_in_W/(m_K)": 0.96, "lattice_thermal_conductivity_at_300_K_by_Slack's_formula_in_W/(m_K)": 18.1}, "structure": {"cell": {"a": 5.08}, "sites": [["Li", "4a", 0, 0, 0], ["Cl", "4b", 0.5, 0.5, 0.5]], "relaxed_in": "r²SCAN+rVV10", "starting_structure": "a measured one from the Crystallography Open Database"}, "notes_on_the_results": {"notes": ["Sound, from the elastic constants by the DFT code's r²SCAN+rVV10: in a polycrystal 5.76 km/s lengthwise and 3.46 in shear, from a bulk modulus of 36.9 GPa, a shear modulus of 25.7 GPa and a density of 2.15 g/cm³. Its acoustic impedance is 12.4 MRayl.", "The three waves' speeds in km/s are 5.58, 3.63 and 3.63 along a. Over all directions they range from 3.23 to 5.89.", "Debye temperature: 448 K, from a mean speed of 3.82 km/s, which is over the single crystal's directions and weights the slowest waves most.", "Cahill's model gives 0.96 W/(m K) at 300 K for the conductivity that its lattice would have as a glass, which is roughly the least that it could have.", "Slack's formula gives 18 W/(m K) at 300 K, for 2 atoms in the primitive cell and a Grüneisen parameter of 1.35, which is only guessed from Poisson's ratio, 0.22. No scattering of phonons was calculated."]}, "run_times": {"this_calculation": ["r²SCAN+rVV10 relaxation in a fixed cell for the elastic constants, 2 runs (2 atoms, 8×8×8 k-mesh, 1 step): 2 to 10 s each on 4 vCPUs (Intel Xeon)."]}}